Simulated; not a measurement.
{"formula": "SrLa3NiCoO8", "space_group": "Pm", "property": "band gap", "method": {"name": "HSE06, without phonons or spin–orbit coupling", "program": "dft", "known_error": "In our tests on 44 magnetic insulators of 3d metals, HSE06 missed the measured gap, mostly an edge of absorption, by 0.7 eV on average, and was usually too wide."}, "notes": ["Whether the gap is direct is judged in the zone of the magnetic cell, which is twice as large as the crystal's primitive cell and folds its bands.", "The remaining notes are on the crystal's structure and ground state.", "r²SCAN+U can choose the wrong magnetic order, or give one to a crystal that really has none.", "With a U, an order of the d orbitals can distort a crystal far more than it really does."], "values": {"band_gap_eV": 2.06, "gap_type": "indirect", "least_direct_gap_eV": 2.26, "sizes_of_the_largest_moments_within_atomic_spheres_μB": {"Co": 1.85, "Ni": 1.63}}, "structure": {"cell": {"a": 5.394, "b": 5.398, "c": 6.941, "beta": 112.86}, "sites": [["Sr", "1a", 0, 0, 0], ["La", "1a", 0.2801, 0, 0.5612], ["La", "1b", 0.5093, 0.5, 0.0075], ["La", "1b", 0.7798, 0.5, 0.5658], ["Ni", "1a", 0.6381, 0, 0.2787], ["Co", "1b", 0.1374, 0.5, 0.2766], ["O", "1a", 0.4677, 0, 0.9359], ["O", "1a", 0.8035, 0, 0.6129], ["O", "1b", 0.3229, 0.5, 0.6452], ["O", "1b", 0.9531, 0.5, 0.9286], ["O", "2c", 0.3893, 0.2593, 0.2878], ["O", "2c", 0.8997, 0.2577, 0.2916]], "relaxed_in": "r²SCAN+U (U = 2.4 eV on Ni and 2.3 eV on Co)", "starting_structure": "a calculated one from the Materials Project"}, "ground_state": {"method": "r²SCAN+U", "program": "dft", "energy_above_hull_meV_per_atom": 0, "band_gap_eV": 1.01, "magnetic_order": "antiferromagnetic"}, "notes_on_the_results": {"notes": ["The remaining notes are on the crystal's structure and ground state.", "The crystal's relaxation began in space group Amm2 with 14 atoms in the primitive cell, and didn't keep that symmetry."]}, "run_times": {"this_property": ["HSE06 single point with band energies (28 atoms, 18 k-points, bands at 6 k-points, spin-polarised): 1.7 min on 16 vCPUs (AMD EPYC)."]}}